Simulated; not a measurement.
{"formula": "Ca3Si2O7", "space_group": "Ima2", "property": "band gap under pressure", "method": {"name": "r²SCAN, from cells of slightly less and more volume with the shape and atoms relaxed, at 0 K", "program": "dft", "known_error": "In our tests of r²SCAN on nine mostly stiff crystals without moments, the gap's dE/d ln V was on average 1.0 eV from the measured one and its dE/dP 7 meV per GPa, though a soft crystal's error per GPa can be many times that."}, "notes": ["The remaining notes are on the crystal's structure and ground state.", "The gap in r²SCAN is typically 20 to 30% too narrow, by our tests."], "values": {"gap_slope_with_pressure_meV_per_GPa": 51.5, "gap_slope_with_log_volume_eV": -4.7, "least_direct_gap_slope_with_log_volume_eV": -4.51, "hydrostatic_bulk_modulus_GPa": 91.2}, "structure": {"cell": {"a": 21.97, "b": 5.084, "c": 11.436}, "sites": [["Ca", "4a", 0, 0, 0], ["Ca", "4b", 0.25, 0.0011, 0.2984], ["Ca", "8c", 0.1043, 0.5031, 0.23], ["Ca", "8c", 0.1682, 0.5032, 0.5231], ["Si", "4a", 0, 0, 0.2527], ["Si", "4b", 0.25, 0.5728, 0.1092], ["Si", "8c", 0.1004, 0.0588, 0.4204], ["O", "4b", 0.25, 0.2473, 0.6095], ["O", "4b", 0.25, 0.7078, 0.9779], ["O", "8c", 0.041, 0.1878, 0.3429], ["O", "8c", 0.0419, 0.6788, 0.6716], ["O", "8c", 0.0917, 0.1931, 0.5476], ["O", "8c", 0.0962, 0.7426, 0.4156], ["O", "8c", 0.1589, 0.1983, 0.3584], ["O", "8c", 0.1912, 0.7032, 0.176]], "relaxed_in": "r²SCAN", "starting_structure": "a measured one from the Crystallography Open Database"}, "ground_state": {"method": "r²SCAN", "program": "dft", "energy_above_hull_meV_per_atom": 1, "band_gap_eV": 5.36, "magnetic_order": "none"}, "notes_on_the_results": {"notes": ["With 2% less and more volume (steps of 0.02 in ln V), and the shape and atoms relaxed, the pressure changes by +1.91 and −1.74 GPa, which is a bulk modulus of 91.2 GPa. Each 1% of volume changes a by 0.41%, b by 0.27% and c by 0.32%.", "The r²SCAN gap changes by +94 meV when squeezed and by −94 meV when stretched, so dE/d ln V is −4.70 eV and dE/dP is 51.5 meV per GPa.", "The least direct gap changes by +90 meV when squeezed and by −90 meV when stretched, so its dE/d ln V is −4.51 eV and its dE/dP is 49.5 meV per GPa."]}, "run_times": {"this_property": ["r²SCAN relaxation in a fixed cell, 6 runs (48 atoms, 64 k-points): from 40 s (1 step) to 95 s (6 steps) on 16 vCPUs (AMD EPYC), summing to 7.0 min.", "r²SCAN single point with band energies, 3 runs (48 atoms, bands at 29 k-points): from 27 s (15 k-points) to 42 s (24 k-points) on 16 vCPUs (AMD EPYC), summing to 1.8 min.", "Together these used 2.4 vCPU-hours."]}}